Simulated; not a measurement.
{"molecule": "ScH(OMe)2", "what": "How hydridodimethoxoscandium ionises, takes up an electron and breaks into ions, in the gas", "formula": "C2H7O2Sc", "ligands": {"OMe": "methoxo"}, "about": "Each species is calculated as one molecule in vacuum, in its lowest form found. Molecules are chosen to fill series, and some have never been made.", "series": ["The ions of MH(OMe)2, in the gas", "The ions of ScHX2, in the gas", "The ions of ScH₃₋ₙ(OMe)ₙ, in the gas", "Ions by the loss of H from MH(OMe)2, in the gas", "Ions by the loss of H from ScHX2, in the gas", "Ions by the loss of OMe from MH(OMe)2, in the gas", "Ions by the loss of X from ScHX2, in the gas"], "method": {"program": "PySCF 2.15.1, with density fitting. Our own code converges most of its orbitals, by direct minimisation, moves the atoms, and does some of its sums in a faster order.", "structures": "Relaxed in ωB97X-D3(BJ) and def2-TZVP (def2-SVP on C and H past 12 atoms), with core potentials beyond Kr, and with diffuse s and p functions for an anion. Differences of its forces gave the harmonic vibrations. Hirshfeld's charges and spins rest on spherical, spin-restricted Hartree–Fock atoms in their ground configurations, with fractional fillings.", "search": "A neutral's shapes, conformers and spins were searched with the learned potential OrbMol-v2, and then with DFT. Each ion was relaxed in its likely spins, first in def2-SVP, from the neutral's structure, from forms that the potential proposed and, with up to 8 atoms, from stretched and bent ones. It's the lowest form that any start reached, even if its bonds changed. Other isomers weren't searched for, and may lie lower.", "energies": "Differences of single points on those structures, with all electrons and scalar relativity (X2C), in x2c-TZVPPall with diffuse s, p and d functions (on H, x2c-TZVPall with a diffuse s). Each electronic state is the lowest found in ωB97X-D3(BJ), and the other methods start from it. Open shells are unrestricted, and so is a singlet where that was found to lower it. The main method is ωB97M-V, whose VV10 term is added after convergence, and B2GP-PLYP is a double hybrid. Each species has the spin that is lowest in ωB97M-V, unless all three other functionals put another lower. PBE0, and r²SCAN more so, tend to spread a hole or an extra electron too widely, which makes such ions too stable. An anion counts only if it holds its electron, in ωB97M-V and at its own structure, since the energy of one that doesn't depends on the basis.", "CCSD(T)": "On BHandHLYP's determinant of the same state, in x2c-QZVPPall with diffuse s to f functions (on H, x2c-TZVPPall with diffuse s and p). The empty orbitals are cut to the natural ones with fillings over about 10⁻⁴, and MP2 adds the rest. The valence is correlated, with the outer core of groups 1 to 12 and the filled d shell of groups 13 and 14. It isn't extrapolated to a complete basis.", "shared_terms": "Every method's value includes the same spin–orbit shift, from two-component X2C with Boettger's screening, in a split-valence basis, with 30% exact and 70% non-collinear Slater exchange, whose spin part is scaled where a transition metal's spin would otherwise change. In tests that scaling itself lowered a state by up to 0.14 eV (2% of an ionisation energy), and which states had it isn't recorded. The shift can also miss much of a degenerate level's lowering, which matters most in small radicals of heavy metals. Adiabatic values and thresholds are for 0 K, with the same unscaled zero-point energies. Vertical ones have none. An affinity is positive where the anion lies below the neutral.", "neutrals_whose_search_was_refined_in_PBE0-D3(BJ)_in_dft": ["ScH(OMe)2", "Sc(OMe)2", "OCH3"]}, "checks_against_measurements": ["On 24 measured vertical ionisation energies of transition metals' compounds (d⁰ and d¹⁰ halides and oxides, metallocenes and two carbonyls), ωB97M-V is off by a mean of 0.22 eV (2.3%), which passes the limit of 5% that was set beforehand, as do its trends. It had no case like this one, so this counts as unchecked.", "On 23 measured adiabatic ionisation energies of transition metals' compounds (small oxides, carbonyls, Cp compounds and three monofluorides), ωB97M-V is off by a mean of 0.22 eV (2.9%), which passes the limit of 5% that was set beforehand, as do its trends. It had no case like this one, so this counts as unchecked.", "On 36 measured adiabatic electron affinities of transition metals' compounds (mostly oxides and carbonyls, with only two halides), ωB97M-V is off by a mean of 0.20 eV (9.8%), which passes the limit of 12% that was set beforehand, as do its trends. It had no case like this one, so this counts as unchecked.", "On 14 measured vertical detachment energies (two thirds of them of metal halides' closed-shell anions), ωB97M-V is off by a mean of 0.13 eV (2.7%), but that is too few to judge. It gave no value for 1 more. Its mean signed error is -2.0%, and its largest is 0.22 eV. Its differences between related molecules are 17% off, and 5 of the 5 that are clearly not zero have the right sign. The other methods' mean errors are PBE0-D3(BJ) 11.1% on 14, r²SCAN-D4 15.0% on 14, B2GP-PLYP-D3(BJ) 5.4% on 14, CCSD(T) 1.2% on 14.", "On 16 measured thresholds of dissociative ionisation (of halomethanes, three hydrides and three carbonyls), ωB97M-V is off by a mean of 0.25 eV (2.1%), which passes the limit of 3% that was set beforehand, as do its trends. It had no case like this one, so this counts as unchecked.", "Vertical affinities and the other thresholds have no check of their own."], "check_of_the_search": "120 of these molecules, of up to 25 atoms, were drawn at random and calculated again from other starts, with twice the search. Of 63 main-group ones, 59 kept their ionisation energies and adiabatic affinity within 0.05 eV (about 0.5% of an ionisation energy), and in 1 a value changed by over 0.2 eV or only one search found the ion. Of 57 with a transition metal, 54 kept their ionisation energies and adiabatic affinity within 0.05 eV (about 0.5% of an ionisation energy), and in none a value changed by over 0.2 eV or only one search found the ion.", "check_in_a_second_code": "Psi4 1.11 repeated ωB97M-V's single points for 56 small molecules drawn at random, from its own first guess and with no search for the electronic state. Of 99 adiabatic ionisation energies and affinities, 88 agree within 0.02 eV (about 0.2% of an ionisation energy, or 1% of an affinity), and 9 differ by over 0.1 eV. In 8 of those Psi4's total energies are the higher, as they would be if it stopped in a higher state. The median difference is 0.3 meV. ", "doubts": ["Some of these results are doubtful; see the notes after them."], "ionisation": {"vertical_ionisation_energy": {"eV": {"ωB97M-V": 9.48, "PBE0-D3(BJ)": 9.06, "r²SCAN-D4": 8.72, "B2GP-PLYP-D3(BJ)": 9.2, "CCSD(T)": 9.34}, "agreement": "They agree on its sign, and span 0.76 eV (8% of ωB97M-V's).", "of_which_eV": {"spin–orbit": 0.0}}, "adiabatic_ionisation_energy": {"eV": {"ωB97M-V": 8.71, "PBE0-D3(BJ)": 8.45, "r²SCAN-D4": 8.39, "B2GP-PLYP-D3(BJ)": 8.53, "CCSD(T)": 8.69}, "agreement": "They agree on its sign, and span 0.32 eV (4% of ωB97M-V's).", "of_which_eV": {"zero-point": -0.07, "spin–orbit": 0.0}}, "the_ion's_relaxation_from_the_neutral's_structure_in_ωB97M-V_eV": -0.71, "the_orbital_that_is_emptied_in_ωB97M-V": {"percent_on": {"H 1s": 68, "Sc 4s": 12, "Sc 3d": 8, "O 2p": 7, "beyond the free atoms' filled and partly filled shells": 5}, "rms_radius_Å": 1.5, "without_that_electron_it_is_a": "doublet"}}, "attachment": {"vertical_electron_affinity": {"eV": {"ωB97M-V": 0.07, "PBE0-D3(BJ)": 0.26, "r²SCAN-D4": 0.33, "B2GP-PLYP-D3(BJ)": 0.12, "CCSD(T)": 0.12}, "agreement": "They agree on its sign, and span 0.26 eV (371% of ωB97M-V's).", "of_which_eV": {"spin–orbit": 0.0}}, "adiabatic_electron_affinity": {"eV": {"ωB97M-V": 0.3, "PBE0-D3(BJ)": 0.47, "r²SCAN-D4": 0.53, "B2GP-PLYP-D3(BJ)": 0.33, "CCSD(T)": 0.38}, "agreement": "They agree on its sign, and span 0.23 eV (77% of ωB97M-V's).", "of_which_eV": {"zero-point": 0.06, "spin–orbit": 0.0}}, "anion's_vertical_detachment_energy": {"eV": {"ωB97M-V": 0.49, "PBE0-D3(BJ)": 0.63, "r²SCAN-D4": 0.65, "B2GP-PLYP-D3(BJ)": 0.54, "CCSD(T)": 0.58}, "agreement": "They agree on its sign, and span 0.16 eV (33% of ωB97M-V's).", "of_which_eV": {"spin–orbit": 0.0}}, "the_ion's_relaxation_from_the_neutral's_structure_in_ωB97M-V_eV": -0.16, "the_extra_electron's_orbital_in_the_relaxed_anion_in_ωB97M-V": {"percent_on": {"Sc 3d": 34, "Sc 4s": 32, "beyond the free atoms' filled and partly filled shells": 30}, "rms_radius_Å": 2.4, "without_that_electron_it_is_a": "singlet"}}, "breaking": {"a_threshold_is": "The least energy that an electron has to bring, for two parts at rest in their lowest forms. An ion can appear later than that, since no barrier or rate of breaking is calculated, and attachment happens only at the molecule's resonances, which aren't calculated either. A negative threshold means that the step gives out energy. To break a bond into neutrals or an ion pair, an electron usually has to excite the molecule first, which can take several eV more than the energy given. Only the breaks that are listed were calculated, and another, such as one within a ligand or the loss of H2 or HX, may need less.", "breaks": [{"parts": [{"species": "Sc(OMe)2", "name": "dimethoxoscandium", "spins": {"Sc(OMe)2": "doublet", "Sc(OMe)2⁺": "singlet", "Sc(OMe)2⁻": "singlet"}, "in_ωB97M-V_eV": {"adiabatic ionisation energy": 5.68, "adiabatic electron affinity": 0.68}}, {"species": "H", "name": "hydrogen atom", "spins": {"H": "doublet", "H⁺": "singlet", "H⁻": "singlet"}, "in_ωB97M-V_eV": {"adiabatic ionisation energy": 13.45, "adiabatic electron affinity": 0.76}}], "thresholds": [{"bond dissociation energy at 0 K": "ScH(OMe)2 → Sc(OMe)2 + H", "eV": {"ωB97M-V": 3.13, "PBE0-D3(BJ)": 2.91, "r²SCAN-D4": 2.96, "B2GP-PLYP-D3(BJ)": 2.99, "CCSD(T)": 3.1}, "agreement": "They agree on its sign, and span 0.22 eV (7% of ωB97M-V's).", "of_which_eV": {"zero-point": -0.14, "spin–orbit": 0.0}}, {"dissociative ionisation": "e⁻ + ScH(OMe)2 → Sc(OMe)2⁺ + H + 2 e⁻", "eV": {"ωB97M-V": 8.8, "PBE0-D3(BJ)": 8.61, "r²SCAN-D4": 8.55, "B2GP-PLYP-D3(BJ)": 8.7, "CCSD(T)": 8.85}, "agreement": "They agree on its sign, and span 0.30 eV (3% of ωB97M-V's).", "of_which_eV": {"zero-point": -0.1, "spin–orbit": 0.0}, "dissociation_energy_of_ScH(OMe)2⁺_into_these_in_ωB97M-V_eV": 0.1}, {"dissociative ionisation": "e⁻ + ScH(OMe)2 → Sc(OMe)2 + H⁺ + 2 e⁻", "eV": {"ωB97M-V": 16.58, "PBE0-D3(BJ)": 16.54, "r²SCAN-D4": 16.56, "B2GP-PLYP-D3(BJ)": 16.57, "CCSD(T)": 16.7}, "agreement": "They agree on its sign, and span 0.16 eV (1% of ωB97M-V's).", "of_which_eV": {"zero-point": -0.14, "spin–orbit": 0.0}, "dissociation_energy_of_ScH(OMe)2⁺_into_these_in_ωB97M-V_eV": 7.87}, {"dissociative attachment": "e⁻ + ScH(OMe)2 → Sc(OMe)2⁻ + H", "eV": {"ωB97M-V": 2.45, "PBE0-D3(BJ)": 2.33, "r²SCAN-D4": 2.47, "B2GP-PLYP-D3(BJ)": 2.36, "CCSD(T)": 2.28}, "agreement": "They agree on its sign, and span 0.19 eV (8% of ωB97M-V's).", "of_which_eV": {"zero-point": -0.18, "spin–orbit": 0.0}, "dissociation_energy_of_ScH(OMe)2⁻_into_these_in_ωB97M-V_eV": 2.75}, {"dissociative attachment": "e⁻ + ScH(OMe)2 → Sc(OMe)2 + H⁻", "eV": {"ωB97M-V": 2.36, "PBE0-D3(BJ)": 2.32, "r²SCAN-D4": 2.28, "B2GP-PLYP-D3(BJ)": 2.48, "CCSD(T)": 2.38}, "agreement": "They agree on its sign, and span 0.20 eV (8% of ωB97M-V's).", "of_which_eV": {"zero-point": -0.14, "spin–orbit": 0.0}, "dissociation_energy_of_ScH(OMe)2⁻_into_these_in_ωB97M-V_eV": 2.66}, {"ion pair": "e⁻ + ScH(OMe)2 → Sc(OMe)2⁺ + H⁻ + e⁻", "eV": {"ωB97M-V": 8.04, "PBE0-D3(BJ)": 8.03, "r²SCAN-D4": 7.87, "B2GP-PLYP-D3(BJ)": 8.19, "CCSD(T)": 8.13}, "agreement": "They agree on its sign, and span 0.32 eV (4% of ωB97M-V's).", "of_which_eV": {"zero-point": -0.1, "spin–orbit": 0.0}}]}, {"parts": [{"species": "ScH(OMe)", "name": "hydrido(methoxo)scandium", "spins": {"ScH(OMe)": "doublet", "ScH(OMe)⁺": "singlet", "ScH(OMe)⁻": "singlet"}, "in_ωB97M-V_eV": {"adiabatic ionisation energy": 6.06, "adiabatic electron affinity": 0.62}}, {"species": "OCH3", "name": "methoxy radical", "spins": {"OCH3": "doublet", "OCH3⁺": "singlet", "OCH3⁻": "singlet"}, "in_ωB97M-V_eV": {"adiabatic ionisation energy, to OCH3⁺ (rearranged)": 7.17, "adiabatic electron affinity": 1.46}, "notes": ["OCH3⁺ has 1 stretched or broken C–H bond (1.89 Å) and 1 new O–H contact at a bonding distance (0.98 Å).", "In the search's def2-SVP, the lowest form with the neutral's bonds is a triplet 3.5 eV higher, which may not be a minimum."]}], "thresholds": [{"bond dissociation energy at 0 K": "ScH(OMe)2 → ScH(OMe) + OCH3", "eV": {"ωB97M-V": 5.0, "PBE0-D3(BJ)": 4.84, "r²SCAN-D4": 4.86, "B2GP-PLYP-D3(BJ)": 5.15, "CCSD(T)": 5.29}, "agreement": "They agree on its sign, and span 0.45 eV (9% of ωB97M-V's).", "of_which_eV": {"zero-point": -0.16, "spin–orbit": 0.0}}, {"dissociative ionisation": "e⁻ + ScH(OMe)2 → ScH(OMe)⁺ + OCH3 + 2 e⁻", "eV": {"ωB97M-V": 11.06, "PBE0-D3(BJ)": 10.92, "r²SCAN-D4": 10.87, "B2GP-PLYP-D3(BJ)": 11.23, "CCSD(T)": 11.37}, "agreement": "They agree on its sign, and span 0.50 eV (5% of ωB97M-V's).", "of_which_eV": {"zero-point": -0.11, "spin–orbit": 0.0}, "dissociation_energy_of_ScH(OMe)2⁺_into_these_in_ωB97M-V_eV": 2.35}, {"dissociative ionisation": "e⁻ + ScH(OMe)2 → ScH(OMe) + OCH3⁺ (rearranged) + 2 e⁻", "eV": {"ωB97M-V": 12.17, "PBE0-D3(BJ)": 12.2, "r²SCAN-D4": 12.3, "B2GP-PLYP-D3(BJ)": 12.33, "CCSD(T)": 12.43}, "agreement": "They agree on its sign, and span 0.26 eV (2% of ωB97M-V's).", "of_which_eV": {"zero-point": -0.05, "spin–orbit": 0.0}, "dissociation_energy_of_ScH(OMe)2⁺_into_these_in_ωB97M-V_eV": 3.47}, {"dissociative attachment": "e⁻ + ScH(OMe)2 → ScH(OMe)⁻ + OCH3", "eV": {"ωB97M-V": 4.38, "PBE0-D3(BJ)": 4.2, "r²SCAN-D4": 4.18, "B2GP-PLYP-D3(BJ)": 4.53, "CCSD(T)": 4.5}, "agreement": "They agree on its sign, and span 0.35 eV (8% of ωB97M-V's).", "of_which_eV": {"zero-point": -0.19, "spin–orbit": 0.0}, "dissociation_energy_of_ScH(OMe)2⁻_into_these_in_ωB97M-V_eV": 4.68}, {"dissociative attachment": "e⁻ + ScH(OMe)2 → ScH(OMe) + OCH3⁻", "eV": {"ωB97M-V": 3.54, "PBE0-D3(BJ)": 3.46, "r²SCAN-D4": 3.47, "B2GP-PLYP-D3(BJ)": 3.65, "CCSD(T)": 3.75}, "agreement": "They agree on its sign, and span 0.29 eV (8% of ωB97M-V's).", "of_which_eV": {"zero-point": -0.19, "spin–orbit": 0.0}, "dissociation_energy_of_ScH(OMe)2⁻_into_these_in_ωB97M-V_eV": 3.83}, {"ion pair": "e⁻ + ScH(OMe)2 → ScH(OMe)⁺ + OCH3⁻ + e⁻", "eV": {"ωB97M-V": 9.6, "PBE0-D3(BJ)": 9.55, "r²SCAN-D4": 9.48, "B2GP-PLYP-D3(BJ)": 9.73, "CCSD(T)": 9.83}, "agreement": "They agree on its sign, and span 0.35 eV (4% of ωB97M-V's).", "of_which_eV": {"zero-point": -0.14, "spin–orbit": 0.0}}]}], "notes": ["In ωB97M-V the lowest dissociative ionisation here is e⁻ + ScH(OMe)2 → Sc(OMe)2⁺ + H + 2 e⁻, at 8.80 eV. It's the lowest in the other methods too.", "In ωB97M-V the lowest dissociative attachment here is e⁻ + ScH(OMe)2 → Sc(OMe)2 + H⁻, at 2.36 eV. Another is lower in B2GP-PLYP-D3(BJ) and CCSD(T)."]}, "structures": [{"species": "ScH(OMe)2", "spin": "singlet", "in_ωB97X-D3(BJ)": {"parts": [{"part": "Sc", "count": 1, "Hirshfeld_charge_e": 0.77}, {"part": "H", "count": 1, "distances_Å": {"Sc–H": 1.855}, "Hirshfeld_charge_e": -0.25}, {"part": "OMe", "count": 2, "distances_Å": {"Sc–O": 1.86}, "Hirshfeld_charge_e": -0.26}], "angles_degrees": {"H–Sc–O": [118], "O–Sc–O": [124]}, "zero_point_energy_eV": 2.394, "atoms_Å": "Sc 0.000 0.000 0.000; H -1.062 -1.422 -0.539; C 1.026 0.267 3.072; O 0.533 0.065 1.780; H 1.536 1.234 3.150; H 1.741 -0.521 3.337; H 0.210 0.246 3.802; C 0.959 2.281 -2.105; O 0.484 1.258 -1.280; H 1.639 2.944 -1.557; H 1.499 1.864 -2.962; H 0.127 2.883 -2.488"}}, {"species": "ScH(OMe)2⁺", "spin": "doublet", "⟨S²⟩_in_ωB97M-V": 0.75, "starts_relaxed": {"by the learned potential": 26, "by DFT": 3}, "in_ωB97X-D3(BJ)": {"parts": [{"part": "Sc", "count": 1, "Hirshfeld_charge_e": 1.07, "Hirshfeld_spin": 0.18}, {"part": "H", "count": 1, "distances_Å": {"Sc–H": 2.579}, "Hirshfeld_charge_e": 0.17, "Hirshfeld_spin": 0.82}, {"part": "OMe", "count": 2, "distances_Å": {"Sc–O": 1.794}, "Hirshfeld_charge_e": -0.12, "Hirshfeld_spin": 0.0}], "angles_degrees": {"H–Sc–O": [114, 116], "O–Sc–O": [121]}, "zero_point_energy_eV": 2.328, "atoms_Å": "Sc 0.000 0.000 0.000; H -0.657 -2.306 -0.952; C 1.344 0.254 2.889; O 0.647 0.008 1.674; H 2.037 1.086 2.754; H 1.897 -0.644 3.171; H 0.624 0.498 3.670; C 1.282 2.160 -1.977; O 0.612 1.148 -1.236; H 1.995 2.677 -1.333; H 1.809 1.700 -2.814; H 0.546 2.870 -2.357"}}, {"species": "ScH(OMe)2⁻", "spin": "doublet", "⟨S²⟩_in_ωB97M-V": 0.75, "starts_relaxed": {"by the learned potential": 26, "by DFT": 2}, "in_ωB97X-D3(BJ)": {"parts": [{"part": "Sc", "count": 1, "Hirshfeld_charge_e": 0.07, "Hirshfeld_spin": 0.93}, {"part": "H", "count": 1, "distances_Å": {"Sc–H": 1.914}, "Hirshfeld_charge_e": -0.29, "Hirshfeld_spin": 0.01}, {"part": "OMe", "count": 2, "distances_Å": {"Sc–O": 1.912}, "Hirshfeld_charge_e": -0.39, "Hirshfeld_spin": 0.03}], "angles_degrees": {"H–Sc–O": [111], "O–Sc–O": [116]}, "zero_point_energy_eV": 2.33, "atoms_Å": "Sc 0.000 0.000 0.000; H -1.583 -0.759 -0.763; C 0.083 -0.040 3.271; O -0.101 0.041 1.909; H -0.687 -0.669 3.748; H 1.064 -0.474 3.531; H 0.032 0.952 3.748; C 2.784 -1.414 -0.974; O 1.574 -0.805 -0.729; H 3.420 -0.804 -1.635; H 3.355 -1.589 -0.046; H 2.654 -2.395 -1.463"}}], "notes_on_the_results": {"doubts": ["In the reference determinant of CCSD(T), ScH(OMe)⁻ is a mixture of spins (⟨S²⟩ is 0.55, against 0.00 for a pure singlet), which makes CCSD(T) less sure."]}, "run_times": ["ωB97X-D3(BJ) relaxations of a neutral species, with its vibrations, and its single points in four functionals and with spin–orbit coupling, and its ions at that structure, its Hartree–Fock orbitals and its dipole in small fields, in PySCF, 5 runs (1 to 12 atoms): 6 to 1,020 s each on 4 vCPUs (AMD EPYC).", "CCSD(T) in a quadruple-zeta basis, in PySCF, 12 runs (11 to 12 atoms): 183 to 1,568 s each on 16 vCPUs (AMD EPYC, Intel Xeon).", "search over the ions' shapes, conformers and spins, with the learned potential OrbMol-v2, 4 runs (5 to 12 atoms): 34 to 51 s each on 4 vCPUs (AMD EPYC).", "ωB97X-D3(BJ) relaxations of a cation, with its vibrations, and its single points in four functionals and with spin–orbit coupling, in PySCF, 5 runs (1 to 12 atoms): 4 to 1,266 s each on 4 vCPUs (AMD EPYC).", "ωB97X-D3(BJ) relaxations of an anion, with its vibrations, and its single points in four functionals and with spin–orbit coupling, in PySCF, 5 runs (1 to 12 atoms): 4 to 1,457 s each on 4 vCPUs (AMD EPYC).", "CCSD(T) in a quadruple-zeta basis, in PySCF, 6 runs (1 to 5 atoms): 4 to 30 s each on 4 vCPUs (AMD EPYC).", "search over shapes, conformers and spins, with the learned potential OrbMol-v2 (7 atoms): 21 s on 4 vCPUs (AMD EPYC).", "CCSD(T) in a quadruple-zeta basis, in PySCF, 3 runs (7 atoms): 46 to 667 s each on 8 vCPUs (AMD EPYC, Intel Xeon)."]}